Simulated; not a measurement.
{"film": "amorphous In–Zn oxide (In:Zn = 1:2)", "defect": "an added water molecule", "method": "Plane-wave PAW DFT in our DFT code, at the one k-point (¼, ¼, ¼) and at the film's own fixed lattice. r²SCAN found the structures, with the middle of a smooth cutoff at 330 eV in the searches and then at 540 eV. HSE06, DD-PBE0 and HISS are single points at those structures, at 510 eV. DD-PBE0 has 1/ε∞ = 0.249 of exact exchange, by the film's calculated ε∞, and HISS is a double range-separated hybrid. An even number of electrons was relaxed without spin, and then tested for a lower magnetic state in r²SCAN, but not in the hybrids. \"HSE06, relaxed\" is no single point, but has each structure converged again in HSE06. At each charge DFT relaxed starting structures about the site. Where a first round of those gave a form of the wanted sort, with an even number of electrons, a learned potential proposed more. The lowest form of that sort was taken, which needn't be the lowest in the cell. Where hops were searched, it then settled, step by step, into any lower minimum that it reaches with its charge kept, either over less than 0.2 eV or, if that minimum is no hop away, by a way no higher than its lowest hop. The film wasn't annealed about it. Only the neutral molecule was searched, whole or split into two hydroxyls. For those, each H in turn was also tried on every O within 6 Å of the chosen one, so they needn't be neighbours. The first starts lay within about 3.5 Å of the chosen O, and were followed wherever they relaxed to. No dispersion correction was added, which would lower a molecule's energy in the film. Its turning and rattling are treated as harmonic vibrations, which is crude in a wide void. A formation energy counts from the free molecule at rest. A site that has no such form, as one that traps nothing, has no value. Two sites that lead to one form count once. Each quantity is over the sites that have it in all the methods shown, if there are at least four, and a method that lacks over a fifth of its sites isn't shown. Any groups are by the metals about the defect's anion, or for a level or a filling about the O that was taken out.", "film's_making": "The film is modelled by 7 cubic, periodic and stoichiometric cells of 156 atoms, with no surface and no hydrogen of their own. A learned potential cooled each from a melt, at 10 K/ps from 1,900 to 700 K, at no pressure. 1 more of this film's cells was dropped for beginning to crystallise. r²SCAN relaxed the cells to zero pressure, though a cube keeps a shear stress of about 1 GPa, and aged them: it put a vacancy (neutral, and +2) or a proton at each O, or a hydride beside each metal atom, relaxed, undid that and relaxed again, and kept any form that was over 0.04 eV lower with no O–O or metal–metal bond. A wider search can still find lower ones. A sputtered or ALD film isn't made so, and its structure may differ.", "known_errors": {"levels": "At 30 sites of ten such defects in three compositions, r²SCAN's search was repeated with up to twice the starts and other random shakes. Of their 55 forms, 51 kept their energy within 0.05 eV. The other four differed by 0.3 to 0.5 eV (20 to 35% of r²SCAN's mean gap), two each way, so a search can miss a lower form. In cells four times as large, relaxed again in r²SCAN at the lower cutoff and with no new search, 55 formation energies moved by 0.13 eV, and 39 levels by 0.12 (root mean squares; both about 9% of that gap). Those of charged added O, of two holes and of two trapped electrons moved by up to 0.5. At the same structures, 16 r²SCAN levels differed in VASP by 0.04 eV, and 47 formation energies by 0.08 (root mean squares; 3 and 6% of that gap)."}, "lab_check": {"levels": "No energy or level of this defect in an amorphous film was compared with a measurement, so those and their trends with composition are unchecked. In crystals, the enthalpies of making Zn(OH)₂, GaOOH and In(OH)₃ from their metals' oxides and water vapour were compared with measured ones, at 298 K and with r²SCAN's harmonic modes. HSE06's were 20% off (0.14 eV for each H₂O; a root mean square), within our bar of 0.2 eV, DD-PBE0's 19%, HISS's 18% and r²SCAN's 6%. HSE06's changes between metals were off by 97% of the measured changes (0.2 eV), which misses our bar of 50%, mostly as it binds GaOOH's water too weakly. The other hybrids' were about as far off, and r²SCAN's by 25%."}, "density_g/cm³": 6.17, "sites": "7 in 7 cells, each an O that was chosen beside its cell's widest void", "mean_gap_eV": {"r²SCAN": 0.94, "HSE06": 2.04, "DD-PBE0": 2.72, "HISS": 2.94, "HSE06, relaxed": 2.11}, "the formation energy at charge 0, as two hydroxyls, in eV": {"sites": 7, "mean": {"r²SCAN": -1.14, "HSE06": -0.83, "DD-PBE0": -0.85, "HISS": -1.05, "HSE06, relaxed": -0.82}, "standard_deviation": {"r²SCAN": 0.37, "HSE06": 0.35, "DD-PBE0": 0.35, "HISS": 0.4, "HSE06, relaxed": 0.35}, "least": {"r²SCAN": -1.7, "HSE06": -1.37, "DD-PBE0": -1.4, "HISS": -1.79, "HSE06, relaxed": -1.36}, "most": {"r²SCAN": -0.63, "HSE06": -0.3, "DD-PBE0": -0.33, "HISS": -0.48, "HSE06, relaxed": -0.3}}, "the formation energy at charge 0, as a whole molecule, in eV": {"sites": 7, "mean": {"r²SCAN": -0.47, "HSE06": -0.15, "DD-PBE0": -0.17, "HISS": -0.29, "HSE06, relaxed": -0.15}, "standard_deviation": {"r²SCAN": 0.27, "HSE06": 0.27, "DD-PBE0": 0.27, "HISS": 0.32, "HSE06, relaxed": 0.28}, "least": {"r²SCAN": -0.83, "HSE06": -0.53, "DD-PBE0": -0.55, "HISS": -0.73, "HSE06, relaxed": -0.53}, "most": {"r²SCAN": 0.04, "HSE06": 0.37, "DD-PBE0": 0.36, "HISS": 0.3, "HSE06, relaxed": 0.38}}, "the energy of the lowest two hydroxyls over the lowest whole molecule's, in eV": {"sites": 7, "mean": {"r²SCAN": -0.66, "HSE06": -0.68, "DD-PBE0": -0.68, "HISS": -0.76, "HSE06, relaxed": -0.67}, "standard_deviation": {"r²SCAN": 0.39, "HSE06": 0.41, "DD-PBE0": 0.41, "HISS": 0.48, "HSE06, relaxed": 0.41}, "least": {"r²SCAN": -1.16, "HSE06": -1.15, "DD-PBE0": -1.15, "HISS": -1.36, "HSE06, relaxed": -1.13}, "most": {"r²SCAN": -0.13, "HSE06": -0.13, "DD-PBE0": -0.13, "HISS": -0.16, "HSE06, relaxed": -0.13}}}